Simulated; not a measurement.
{"formula": "BaSr4In5", "space_group": "P4/mmm", "property": "magnetic ground state among collinear orders", "method": {"name": "r²SCAN", "program": "our DFT code", "known_error": "On metals with no moment on V to Ni or in an f shell in our tests, it told rightly whether a magnet has a net moment or is an antiferromagnet in 4 of 7, gave moments to 7 of 18 that have no magnetic order, and made weak magnets' moments several times too large. Its competing phases and elements may have used any of our builds. Put on one zero, their energies agreed within 0.13 meV per atom in nine of ten, but about one magnetic run in fifty ended in another state."}, "notes": ["The moments are spins alone, and a site's is that within a sphere whose radius is about 0.4 of its atom's shortest bond.", "A label such as In1 counts that element's sites, in the structure's order."], "caution": "Some of these results are doubtful; see the notes after them.", "structure": {"cell": {"a": 4.11, "c": 20.587}, "sites": [["Ba", "1a", 0, 0, 0], ["Sr", "2g", 0, 0, 0.2063], ["Sr", "2g", 0, 0, 0.4016], ["In", "1d", 0.5, 0.5, 0.5], ["In", "2h", 0.5, 0.5, 0.1114], ["In", "2h", 0.5, 0.5, 0.3028]], "relaxed_in": "r²SCAN", "starting_structure": "a calculated one from the Alexandria database"}, "values": {"magnetic_order": "antiferromagnetic", "kind_of_order_is_decided_in_this_method": true, "net_moment_μB_per_formula_unit": 0.0, "site_moments_μB": {"In1": [0.26, -0.26], "In2": [0.28, -0.28], "In3": [0.23, -0.23]}, "list_of_orders": [{"order": "the ground state's order (spins opposed in all of the In2–In3 pairs at 3.92 Å)", "energy_meV_per_magnetic_atom": -4.2}, {"order": "no moments", "energy_meV_per_magnetic_atom": 0}]}, "ground_state": {"method": "r²SCAN", "program": "our DFT code", "energy_above_hull_meV_per_atom": 28}, "repeats": [{"of": "relaxation and ground state", "report": ["VASP relaxed BaSr₄In₅ again in r²SCAN, from our DFT code's structure and magnetic order, with VASP's own PAW files and energies of the elements. Our DFT code's values are in brackets.", "It has space group P4/mmm, with a = 4.097 Å (4.110 Å), c = 20.612 Å (20.587 Å), and no atom shifted by more than 0.006 Å within the cell.", "Formation energy: −0.541 eV per atom (−0.539).", "Volume: 34.60 Å³ per atom (34.77).", "Gap: 0.00 eV (0.00).", "Largest site moment: 0.27 μB (0.28).", "The repeat ended in the magnetic order that it was started in.", "The repeat started only from the ground state's magnetic order, so it doesn't test which order is lowest."], "run_times": {"this_calculation": ["The learned potential PET-OMat, finite-difference Hessian to precondition DFT's relaxation (20 atoms): 10 s on 4 vCPUs (AMD EPYC).", "VASP, r²SCAN relaxation (20 atoms, 144 k-points, spin-polarised, 4 steps): 74 min on 32 vCPUs (AMD EPYC).", "VASP, r²SCAN single point with band energies (20 atoms, 144 k-points, bands at 51 k-points, spin-polarised): 46 min on 32 vCPUs (AMD EPYC).", "Together these used 64 vCPU-hours."]}}], "notes_on_the_results": {"notes": ["By their coarse meshes of k-points, the list's energies can be several meV off.", "Spins are opposed in all of the In2–In3 pairs at 3.94 Å and in all of the In1–In3 pairs at 4.06 Å. Only some starts reach its moments, and DFT often gives such a metal moments that the real one lacks, so this one's may not be real.", "This is the lowest state found from 14 collinear starts. The list's distances and energies, per In, are from rougher runs with fewer k-points, on the structure relaxed from parallel spins. With the two compared states relaxed and with the full k-points, this state lies 6.5 meV per In below the state without moments."]}}